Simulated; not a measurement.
{"formula": "CsErMnBr6", "space_group": "P312", "property": "effective masses", "method": {"name": "r²SCAN+U+rVV10 without spin–orbit coupling or phonons, as the bare bands' conductivity masses, averaged over each edge's carriers at 300 K", "program": "Our DFT code and BoltzTraP2 26.3.1"}, "notes": ["A carrier's mass is the harmonic mean over directions.", "The distance to the next band is the least at one k-point, among the states within 0.1 eV of the edge.", "A density-of-states mass is that of one band with both spins which would hold as many carriers.", "Real 4f levels, which are left out, can lie within the gap, and then take the place of a band edge.", "The moments are held in their order, which a real crystal may have lost at 300 K. Another order, even of nearly the same energy, can halve or double a heavy mass.", "These masses can depend strongly on the U, and with the same U two codes differed by a quarter in one of our tests. Real carriers in such a crystal may hop as small polarons, which are left out.", "Coordinates of k are in the reciprocal axes of the conventional cell.", "The remaining notes are on the crystal's structure and ground state.", "Er is calculated as trivalent, with its 4f electrons held in the core, so their moment and levels are left out. Its PAW file is pslibrary's, regenerated with an added f projector that was set by agreement with VASP.", "In our tests on five chlorides and bromides, the gap in r²SCAN with a U was up to 1.5 eV too narrow.", "r²SCAN+U+rVV10 can choose the wrong magnetic order, or give one to a crystal that really has none."], "caution": "Some of these results are doubtful; see the notes after them.", "structure": {"cell": {"a": 7.011, "c": 8.083}, "sites": [["Cs", "1a", 0, 0, 0], ["Er", "1d", "1/3", "2/3", 0.5], ["Mn", "1f", "2/3", "1/3", 0.5], ["Br", "6l", 0.3707, 0.0071, 0.3048]], "relaxed_in": "r²SCAN+U+rVV10 (U = 1.7 eV on Mn)", "starting_structure": "a calculated one from the Alexandria database"}, "values": {"electron_mass_mₑ": 3.4, "electron_masses_by_direction_mₑ": {"in the ab plane": 2.6, "along c": 9.3}, "electron_density_of_states_mass_mₑ": 2.6, "effective_density_of_conduction_states_at_300_K_per_cm3": 1e+20, "conduction_bottom_at": "Γ", "distance_to_the_next_conduction_band_of_its_spin_eV": 0.01, "distance_to_the_conduction_bottom_of_the_other_spin_eV": 0.04, "hole_mass_mₑ": 7.3, "hole_masses_by_direction_mₑ": {"in the ab plane": 6.1, "along c": 13}, "hole_density_of_states_mass_mₑ": 6.6, "effective_density_of_valence_states_at_300_K_per_cm3": 4.3e+20, "valence_top_at": "near k = (0, 0, 0.14)", "distance_to_the_next_valence_band_of_its_spin_eV": 0.0, "distance_to_the_valence_top_of_the_other_spin_eV": 0.62}, "ground_state": {"method": "r²SCAN+U+rVV10", "program": "our DFT code", "energy_above_hull_meV_per_atom": 39, "magnetic_order_without_4f_moments": "ferromagnetic", "kind_of_order_is_decided_in_this_method": false}, "notes_on_the_results": {"notes": ["The remaining notes are on the crystal's structure and ground state.", "The magnetic order is undecided, since the lowest states are too close to rank with confidence. The spins lie 7.0 Å or more apart and hardly couple, so they would be paramagnetic at all but the lowest temperatures.", "The gap depends on the order: in r²SCAN+U+rVV10 and on the same k-points, another state, with opposed spins and no net moment, has a gap that is 0.12 eV wider."], "on_the_method": {"known_error": "We have no test on magnets or on bands as narrow as its electrons' and holes', whose masses depend strongly on the functional and the U, and whose real carriers often hop as small polarons."}}, "run_times": {"this_property": ["Our DFT code, r²SCAN+U+rVV10 single point with band energies, 6 runs (9 atoms, 192 k-points, spin-polarised): from 21 s (bands at 27 k-points) to 1.7 min (bands at 320 k-points) on 16 vCPUs, summing to 4.6 min.", "BoltzTraP2, band interpolation and Boltzmann transport (9 atoms, 7 bands, 230 irreducible k-points): 4 s on 4 vCPUs (Intel Xeon).", "Together these used 74 vCPU-minutes."]}}